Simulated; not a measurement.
{"formula": "PbMgS2", "space_group": "R-3m", "property": "refractive index and optical absorption", "method": {"name": "r²SCAN by independent particles, moved to HSE06's gap, without excitons, local fields, phonons or spin–orbit coupling", "program": "dft", "known_error": "In our tests on 54 crystals with direct gaps over 1.2 eV, it missed the refractive index measured below the gap by 3% on average, while Abbe numbers were about a quarter too high, and absorption near the edge was often only half the measured."}, "notes": ["If p, d or f levels of Pb form a band edge, spin–orbit coupling mixes them, which can shrink the spread between polarisations.", "The onsets share the error of HSE06's gap. In our tests on 56 compounds of Tl, Pb or Bi, HSE06 without spin–orbit coupling missed the measured gap by 0.5 eV on average, and was usually too wide.", "Coordinates of k are in the reciprocal axes of the conventional cell.", "The remaining notes are on the crystal's structure and ground state.", "Without spin–orbit coupling, the gap in r²SCAN of a compound of Pb, Bi or Po can be far wider than the real one, as it is in PbTe and Bi₂Te₃.", "With spin–orbit coupling a gap in r²SCAN is usually too narrow, so it needn't be nearer the real one than the gap without."], "caution": "Some of these results are doubtful; see the notes after them.", "structure": {"cell": {"a": 3.925, "c": 19.831}, "sites": [["Pb", "3a", 0, 0, 0], ["Mg", "3b", 0, 0, 0.5], ["S", "6c", 0, 0, 0.2374]], "relaxed_in": "r²SCAN", "starting_structure": "a calculated one from the Alexandria database"}, "values": {"refractive_index_at_long_wavelengths": 2.86, "electronic_permittivity": 8.2, "refractive_index_at_589_nm": 3.18, "refractive_index_at_589_nm_by_polarisation": {"across c": 3.05, "along c": 3.42}, "birefringence_at_long_wavelengths": 0.226, "birefringence_at_589_nm": 0.377, "abbe_number": null, "onset_of_direct_absorption_at_1_per_μm_eV": 2.7, "onset_above_band_gap_eV": 1.34, "onset_of_direct_absorption_at_10_per_μm_eV": 3.16, "direct_absorption_at_589_nm_per_μm": 0.33, "efficiency_of_an_ideal_solar_cell_0.5_μm_thick_by_direct_absorption_percent": 7.2}, "ground_state": {"method": "r²SCAN", "program": "dft", "energy_above_hull_meV_per_atom": 67, "magnetic_order": "none"}, "notes_on_the_results": {"notes": ["Every transition is moved up by 0.14 eV, which makes the least direct gap 2.04 eV, as in HSE06. The band gap in HSE06 is 1.37 eV, and without phonons nothing is absorbed between the two.", "The transition across r²SCAN's least direct gap, at the zone-boundary point k = (0, 0, 1.5), is allowed: its Kane energy 2|p|²/m is 1.82 eV, as a mean over polarisations (0.00 across c and 5.5 along c).", "Direct absorption that is under 1 per μm, but can still matter in a thick piece, begins at the least direct gap of 2.04 eV.", "Some polarisation reaches 1 per μm at 2.12 eV, and at 3.02 eV all of them do, a spread of 0.90 eV. By axis, it is first reached at 3.02 eV across c and 2.12 eV along c.", "Up to 9 eV, the mean ε₂, smoothed by 0.1 eV, has peaks of 18 at 4.2 eV and 6.6 at 7.7 eV.", "Light of 589 nm lies above the direct gap, so the index there is the real part of a complex one, which we haven't tested and which can change fast with the wavelength. The mean index rises by 0.2709 from 656 to 486 nm, for an Abbe number of 8.0, which doesn't count, since the crystal absorbs at or near those wavelengths.", "Sunlight (AM1.5G) offers 34.1 mA/cm² above the band gap of 1.37 eV, of which a film 500 nm thick on a mirror, with no reflection at its front, absorbs 7.5 by direct transitions. With only the radiative loss of a perfect absorber with that gap, a film's efficiency would be 7.2%. With so indirect a gap a real film also absorbs with a phonon's help, as silicon does, and could be far more efficient.", "Spin–orbit coupling, which is left out, narrows the least direct gap by 0.34 eV, and may move the onsets by as much. The absorption at 589 nm could then be much stronger. A solar cell's efficiency could be far from this one."]}, "run_times": {"this_property": ["HSE06 single point with band energies (4 atoms, 196 k-points, bands at 1 k-point): 7 s on 16 vCPUs (AMD EPYC).", "r²SCAN single point with independent-particle optics (4 atoms, 196 k-points, 36 bands, k·p interpolation between the k-points): 19 s on 4 vCPUs (Intel Xeon).", "r²SCAN single point with independent-particle optics (4 atoms, 196 k-points, 1 k-point for the optics, 8 empty bands): 7 s on 4 vCPUs (Intel Xeon).", "Together these used 3.6 vCPU-minutes."]}}